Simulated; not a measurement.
{"formula": "LiMoTcN3", "space_group": "P2_1/m", "property": "relaxed structure and formation energy", "method": {"name": "r²SCAN", "program": "dft", "known_error": "On compounds other than oxides and halides in our tests, it missed measured formation enthalpies by 0.06 eV per atom and volumes by 1.6% on average. Its competing phases and elements may have used any of our builds. Put on one zero, their energies agreed within 0.13 meV per atom in nine of ten, but about one magnetic run in fifty ended in another state."}, "notes": ["A learned potential took the relaxation's first steps, and DFT finished it. No distortion of lower symmetry was looked for, except any that an order of spins or orbitals brings, so the crystal may be unstable against one.", "The hull is built from a list of measured and predicted phases of these elements, in the same method. Most of those were relaxed by a learned potential and then loosely by DFT, which in a few left the potential's cell as it was.", "In our tests the cohesive energies of 22 transition metals missed by 0.4 eV per atom on average, and a compound carries its elements' errors in proportion.", "The density takes Tc's mass number as 98.", "The states at the Fermi level are averaged over about 0.1 eV.", "A label such as N1 counts that element's sites, in the structure's order.", "The formation energy is relative to bcc Li, bcc Mo, hcp Tc and N₂ molecules.", "Our list of phases has no other structure of this formula, so none was compared.", "Technetium has no stable isotope, so this crystal is radioactive."], "values": {"formation_energy_eV_per_atom": -0.531, "energy_above_hull_meV_per_atom": 79, "cohesive_energy_eV_per_atom": 5.17, "band_gap_eV": 0.0, "states_at_fermi_level_per_eV_per_atom": 0.23, "unenhanced_sommerfeld_coefficient_mJ_per_K2_per_mol_of_atoms": 0.55, "density_g_per_cm3": 6.74, "volume_Å3_per_atom": 9.97, "magnetic_order": "none", "dimensions_of_bonding": 3, "is_polar": false, "nearest_neighbours_Å": {"Tc–N": 2.01, "Li–N": 2.03, "Mo–N": 2.05}, "neighbours": {"Li": "7 N (5 at 2.03 to 2.35 and 2 at 2.74 Å)", "Mo": "6 N (2 at 2.05, 3 at 2.09 and 1 at 2.10 Å), 6 Mo (2 at 2.86, 2 at 3.10 and 2 at 3.19 Å) and 2 Tc at 2.88 Å [MoN₆ trigonal prism]", "Tc": "5 N (2 at 2.01, 2 at 2.04 and 1 at 2.17 Å), 4 Tc (2 at 2.58 and 2 at 2.86 Å) and 2 Mo at 2.88 Å", "N1": "3 Mo at 2.09 Å, 1 Tc at 2.17 Å and 2 Li at 2.35 Å", "N2": "1 Tc at 2.01 Å, 3 Mo (2 at 2.05 and 1 at 2.10 Å) and 2 Li at 2.74 Å", "N3": "3 Tc (1 at 2.01 and 2 at 2.04 Å) and 3 Li (1 at 2.03 and 2 at 2.14 Å)"}, "shortest_distances_of_other_pairs_Å": {"Li–Li": 2.85, "Li–Tc": 3.01, "Li–Mo": 3.3}, "lowest_mixture_of_other_formulas": [{"formula": "LiTcN2", "space_group": "P6_3/mmc", "share_of_atoms": 0.518, "formation_energy_eV_per_atom": -0.589, "structure_is_from": "our own calculations"}, {"formula": "LiMo2N3", "space_group": "P6_3/mcm", "share_of_atoms": 0.222, "formation_energy_eV_per_atom": -0.772, "structure_is_from": "our own calculations"}, {"formula": "Mo5N6", "space_group": "P6_3/mcm", "share_of_atoms": 0.204, "formation_energy_eV_per_atom": -0.595, "structure_is_by_analogy": true}, {"formula": "Tc2N", "space_group": "P6_3/mmc", "share_of_atoms": 0.056, "formation_energy_eV_per_atom": -0.209, "structure_is_from": "the Materials Project"}], "energy_above_that_mixture_meV_per_atom": 79}, "structure": {"cell": {"a": 5.448, "b": 2.862, "c": 7.853, "beta": 102.25}, "sites": [["Li", "2e", 0.0991, 0.25, 0.1567], ["Mo", "2e", 0.7417, 0.25, 0.4568], ["Tc", "2e", 0.3935, 0.25, 0.8684], ["N", "2e", 0.0642, 0.25, 0.6568], ["N", "2e", 0.5168, 0.25, 0.6441], ["N", "2e", 0.7536, 0.25, 0.9969]], "relaxed_in": "r²SCAN", "before_relaxation": {"source": "a calculated one from the Alexandria database", "space_group": "P2_1/m", "cell": {"a": 5.485, "b": 2.879, "c": 7.95, "beta": 102.28}, "sites": [["Li", "2e", 0.1016, 0.25, 0.1598], ["Mo", "2e", 0.7414, 0.25, 0.4572], ["Tc", "2e", 0.3934, 0.25, 0.8672], ["N", "2e", 0.0637, 0.25, 0.6566], ["N", "2e", 0.5194, 0.25, 0.6444], ["N", "2e", 0.7533, 0.25, 0.9974]]}}, "notes_on_the_results": {"notes": ["Through its 7 N, Li shares faces with 2 Li, edges with 2 Li, 4 Mo and 5 Tc, and corners with 4 Mo and 3 Tc. Through its 6 N, Mo shares edges with 4 Li, 6 Mo and 2 Tc, and corners with 4 Li and 2 Tc. Through its 5 N, Tc shares edges with 5 Li, 2 Mo and 2 Tc, and corners with 3 Li, 2 Mo and 2 Tc (Tc–N–Tc 89°).", "No lower state came from starting with parallel or opposed spins.", "Its electrons could fill whole bands, but these overlap the next by at least 1.68 eV."]}, "run_times": {"relaxation_and_ground_state": ["The learned potential PET-MAD, first guess at the structure, which DFT may not use (12 atoms): 18 s on 4 vCPUs (AMD EPYC).", "r²SCAN single point, 5 runs (12 atoms): from 13 s (308 k-points, light settings) to 17 s (294 k-points, light settings) on 4 vCPUs (Intel Xeon), summing to 72 s.", "r²SCAN single point, 9 runs: from 10 s (12 atoms, 294 k-points, spin-polarised, light settings) to 27 s (24 atoms, 150 k-points, spin-polarised, light settings) on 16 vCPUs (Intel Xeon), summing to 2.3 min.", "r²SCAN relaxation, 2 runs (12 atoms): 20 s (336 k-points, 7 steps) and 20 s (770 k-points, 5 steps) on 16 vCPUs (Intel Xeon).", "r²SCAN single point with band energies (12 atoms, 378 k-points, bands at 486 k-points): 23 s on 16 vCPUs (Intel Xeon).", "Together these used 60 vCPU-minutes."]}}